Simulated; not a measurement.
{"formula": "PdAu2Zn2", "space_group": "R-3m", "property": "orbital make-up of the electronic states", "method": {"name": "r²SCAN, with Löwdin's projections of the states", "program": "our DFT code", "known_error": "In our tests on 61 crystals, our DFT code and VASP agreed within 0.05 eV on a centre and 1 point on a share nine times in ten, but another choice of orbitals often changes a share by 10 to 60% of itself, and typically moves a centre by 0.1 eV, or by 0.3 for an early metal's d and 0.7 for a metal's p."}, "notes": ["Our DFT code projects the states on free atoms' orbitals, made orthogonal by Löwdin's method, and our own script averages over energy, so counts and shares are approximate.", "A shell's centre is the mean energy of the middle 80% of its filled states, over all its element's atoms, and its marks are the means around their 10% and 90% points. Its count includes its share of the bonds, so a formally empty shell has one too.", "In our tests against measurement (in arXiv:1505.05245 and arXiv:2007.11150), r²SCAN put the d states of Zn and Cd 1.6 to 3.2 eV too high.", "Energies are from the Fermi level, and states are counted down to −12 eV, or −17 for Zn 3d. A shell may have gaps between its marks, so its centre is a mean and needn't be a level. Weight in a distant band can pull a mark far out, and the centre too.", "Densities of states are of both spins, and are converged to about 5%, except beside narrow peaks and in dips. Those at the Fermi level are averaged over about 0.1 eV, so beside a steep edge they take in its tail.", "These states are calculated without spin–orbit coupling, which would split Au 5d."], "caution": "Some of these results are doubtful; see the notes after them.", "values": {"filled_shells": {"Pd 4d": {"electrons_per_atom": 9.6, "centre_eV": -2.94, "lower_mark_eV": -5.4, "upper_mark_eV": -1.8}, "Au 5d": {"electrons_per_atom": 9.8, "centre_eV": -4.92, "lower_mark_eV": -6.9, "upper_mark_eV": -3.1}, "Zn 3d": {"electrons_per_atom": 10.0, "centre_eV": -7.64, "lower_mark_eV": -8.0, "upper_mark_eV": -6.5}}, "states_at_the_fermi_level_per_eV_per_atom": 0.21, "mean_states_per_eV_per_atom_in_ranges_from_the_fermi_level": {"−1.5 to 0 eV": 0.28, "−0.3 to 0 eV": 0.21, "0 to 0.3 eV": 0.24, "0 to 1.5 eV": 0.25}, "shares_at_the_fermi_level_percent": {"Pd 4d": 14, "Au 5d": 9, "Zn 3d": 1, "the rest": 76}, "states_at_the_fermi_level_per_eV_per_atom_of_its_element": {"Pd 4d": 0.14, "Au 5d": 0.048, "Zn 3d": 0.006}}, "structure": {"cell": {"a": 4.314, "c": 14.378}, "sites": [["Pd", "3a", 0, 0, 0], ["Au", "6c", 0, 0, 0.2126], ["Zn", "6c", 0, 0, 0.3976]], "relaxed_in": "r²SCAN", "starting_structure": "a calculated one from the Alexandria database"}, "ground_state": {"method": "r²SCAN", "program": "our DFT code", "energy_above_hull_meV_per_atom": 16, "magnetic_order": "none"}, "notes_on_the_results": {"notes": ["Within 1.5 eV of the Fermi level the density of states, per eV and atom and averaged over about 0.1 eV, is highest (0.37) at the lower end of that range. Within 1.5 eV of the Fermi level it is lowest (0.20) at −0.05 eV.", "The rest of the states lies in shells that aren't named, such as most elements' outer s, or in no orbital, as between the atoms. At the Fermi level it is so large that the named shells are a poor description. Most metals' empty p shells aren't projected on, so their neighbours' counts and shares take in part of that weight.", "The remaining notes are on the crystal's structure and ground state.", "The crystal's relaxation began in space group C2/m with 5 atoms in the primitive cell, and ended within 0.03 Å of the higher symmetry of space group R-3m.", "Another structure of this formula, one from our own calculations in space group I4/mmm, lies 15 meV per atom below the crystal."]}, "run_times": {"this_property": ["Our DFT code, r²SCAN single point with density of states (5 atoms, 10×10×10 k-mesh, 18×18×18 k-mesh for the density of states): 36 s on 16 vCPUs (Intel Xeon)."]}}